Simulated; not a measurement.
{"formula": "EuMoO4Br", "space_group": "P-1", "property": "orbital make-up of the electronic states", "method": {"name": "r²SCAN, with Löwdin's projections of the states", "program": "our DFT code", "known_error": "In our tests on 61 crystals, our DFT code and VASP agreed within 0.05 eV on a centre and 1 point on a share nine times in ten, but another choice of orbitals often changes a share by 10 to 60% of itself, and typically moves a centre by 0.1 eV, or by 0.3 for an early metal's d and 0.7 for a metal's p."}, "notes": ["Our DFT code projects the states on free atoms' orbitals, made orthogonal by Löwdin's method, and our own script averages over energy, so counts and shares are approximate.", "The remaining notes are on the crystal's structure and ground state.", "r²SCAN can make the volume of a compound of divalent Eu 5% too small. It also binds trivalent Eu too weakly, by about 0.6 eV for each Eu atom beyond its usual error, in our test against measurement.", "r²SCAN can choose the wrong magnetic order in a metal."], "caution": "The crystal's structure or ground state is in some doubt; see the notes after the results.", "values": {"filled_shells": null, "shares_at_the_fermi_level_percent": null}, "structure": {"cell": {"a": 6.87, "b": 7.337, "c": 11.332, "alpha": 105.89, "beta": 106.77, "gamma": 92.72}, "sites": [["Eu", "2i", 0.1052, 0.3545, 0.2338], ["Eu", "2i", 0.1587, 0.1298, 0.7423], ["Mo", "2i", 0.224, 0.8151, 0.1301], ["Mo", "2i", 0.274, 0.592, 0.6276], ["O", "2i", 0.1001, 0.0186, 0.1791], ["O", "2i", 0.1144, 0.6547, 0.1949], ["O", "2i", 0.1663, 0.734, 0.9624], ["O", "2i", 0.1574, 0.7928, 0.6958], ["O", "2i", 0.1793, 0.5081, 0.4581], ["O", "2i", 0.2062, 0.4211, 0.6982], ["O", "2i", 0.46, 0.3524, 0.3259], ["O", "2i", 0.4897, 0.867, 0.2032], ["Br", "2i", 0.2411, 1.0033, 0.4865], ["Br", "2i", 0.3162, 0.2922, 0.0254]], "relaxed_in": "r²SCAN", "starting_structure": "a guess, made by putting other elements into another crystal's structure, and relaxing or resizing it with learned potentials"}, "ground_state": {"method": "r²SCAN", "program": "our DFT code", "energy_above_hull_meV_per_atom": 0, "magnetic_order": "ferromagnetic", "kind_of_order_is_decided_in_this_method": false}, "notes_on_the_results": {"notes": ["A run for this analysis departs from the ground state's: a moment differs by 0.24 μB. So one of the two isn't converged, or they are in different states. For that reason its figures, which follow, don't count as the crystal's values. Filled states per atom, of the shells that this analysis covers, with their centre, and in brackets their mean energies around the 10% and the 90% mark: Eu 5d, 1.1 electrons at −3.32 eV (−5.25 to −1.19); Eu 4f, 6.3 electrons at −1.17 eV (−1.94 to −0.62); Mo 4d, 3.4 electrons at −4.79 eV (−5.38 to −3.82); O 2p, 4.7 electrons at −3.12 eV (−5.11 to −1.47); Br 4p, 5.3 electrons at −1.06 eV (−2.53 to −0.40). Energies are from the Fermi level, and states are counted down to −12 eV. A shell may have gaps between its marks, and a little weight in a distant band can pull either one far out. The d shell of Eu is wide enough to take in part of its neighbours' states, so its count can be too high.", "A run for this analysis departs from the ground state's: a moment differs by 0.24 μB. So one of the two isn't converged, or they are in different states. For that reason its figures, which follow, don't count as the crystal's values. States at the Fermi level, per eV and per atom of each element: Eu 5d 0.018, Eu 4f 1.981, Mo 4d 0.014, O 2p 0.028 and Br 4p 0.368. So the states there are 1% Eu 5d, 79% Eu 4f, 1% Mo 4d, 4% O 2p, 15% Br 4p and 1% in other orbitals. All the states, of both spins, per eV and atom: 0.360 at the Fermi level. Below it they average 0.185 over 0.3 eV and 1.006 over 1.5 eV, and above it 0.417 and 0.091. Within 1.5 eV of the Fermi level, and averaged over about 0.1 eV, that density is highest (1.81) at −0.80 eV, and stays above half of that from −1.03 to −0.43 eV. It is lowest (0.000) at the upper end of that range.", "The remaining notes are on the crystal's structure and ground state.", "Its Eu has a moment of about 6 μB, which marks it as trivalent, or nearly so. The real trivalent ion has no moment in its ground state, since its orbital moment, which is left out here, cancels its spin. r²SCAN also puts its one empty majority-spin 4f level at or just above the Fermi level, which closes any real gap or makes it far too narrow.", "The magnetic order is undecided, since the lowest states are too close to rank with confidence.", "The ground state's Fermi level lies about 0.3 eV below a gap of about 2.5 eV, with 4 holes between them for every 28 atoms. r²SCAN puts europium's filled 4f states too high, which often closes a gap, and then makes its magnetic order unreliable. In that functional the crystal's electrons nearly fill whole bands, so the real one may well be a semiconductor."]}, "run_times": {"this_property": ["Our DFT code, r²SCAN single point with density of states, 2 runs (28 atoms, 700-point k-mesh for the density of states, spin-polarised): 32 min (120 k-points) and 56 min (384 k-points) on 16 vCPUs (Intel Xeon)."]}}